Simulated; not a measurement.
{"formula": "Ti3NbSn2C2", "space_group": "P3m1", "property": "orbital make-up of the electronic states", "method": {"name": "r²SCAN, with Löwdin's projections of the states", "program": "our DFT code", "known_error": "In our tests on 61 crystals, our DFT code and VASP agreed within 0.05 eV on a centre and 1 point on a share nine times in ten, but another choice of orbitals often changes a share by 10 to 60% of itself, and typically moves a centre by 0.1 eV, or by 0.3 for an early metal's d and 0.7 for a metal's p."}, "notes": ["Our DFT code projects the states on free atoms' orbitals, made orthogonal by Löwdin's method, and our own script averages over energy, so counts and shares are approximate.", "A shell's centre is the mean energy of the middle 80% of its filled states, over all its element's atoms, and its marks are the means around their 10% and 90% points. Its count includes its share of the bonds, so a formally empty shell has one too.", "Energies are from the Fermi level, and states are counted down to −17 eV. A shell may have gaps between its marks, so its centre is a mean and needn't be a level. Weight in a distant band can pull a mark far out, and the centre too.", "Densities of states are of both spins, and are converged to about 5%, except beside narrow peaks and in dips. Those at the Fermi level are averaged over about 0.1 eV, so beside a steep edge they take in its tail.", "The rest of the states lies in shells that aren't named, such as most elements' outer s, or in no orbital, as between the atoms. Most metals' empty p shells aren't projected on, so their neighbours' counts and shares take in part of that weight.", "These states are calculated without spin–orbit coupling, which would split Sn 5p."], "values": {"filled_shells": {"Ti 3d": {"electrons_per_atom": 2.9, "centre_eV": -2.67, "lower_mark_eV": -6.7, "upper_mark_eV": -0.5}, "Nb 4d": {"electrons_per_atom": 4.2, "centre_eV": -3.22, "lower_mark_eV": null, "upper_mark_eV": -0.6}, "Sn 5s": {"electrons_per_atom": 1.4, "centre_eV": -7.93, "lower_mark_eV": -10.8, "upper_mark_eV": -3.5}, "Sn 5p": {"electrons_per_atom": 2.8, "centre_eV": -3.72, "lower_mark_eV": null, "upper_mark_eV": -1.6}, "C 2p": {"electrons_per_atom": 3.3, "centre_eV": -4.0, "lower_mark_eV": -5.4, "upper_mark_eV": -2.8}}, "states_at_the_fermi_level_per_eV_per_atom": 0.49, "mean_states_per_eV_per_atom_in_ranges_from_the_fermi_level": {"−1.5 to 0 eV": 0.35, "−0.3 to 0 eV": 0.4, "0 to 0.3 eV": 0.58, "0 to 1.5 eV": 0.73}, "shares_at_the_fermi_level_percent": {"Ti 3d": 58, "Nb 4d": 24, "Sn 5p": 10, "C 2p": 3, "Sn 5s": 1, "the rest": 3}, "states_at_the_fermi_level_per_eV_per_atom_of_its_element": {"Ti 3d": 0.77, "Nb 4d": 0.95, "Sn 5s": 0.029, "Sn 5p": 0.21, "C 2p": 0.057}}, "structure": {"cell": {"a": 3.17, "c": 13.848}, "sites": [["Ti", "1a", 0, 0, 0], ["Ti", "1a", 0, 0, 0.3343], ["Ti", "1b", "1/3", "2/3", 0.4944], ["Nb", "1b", "1/3", "2/3", 0.8313], ["Sn", "1a", 0, 0, 0.6613], ["Sn", "1b", "1/3", "2/3", 0.167], ["C", "1c", "2/3", "1/3", 0.4142], ["C", "1c", "2/3", "1/3", 0.9215]], "relaxed_in": "r²SCAN", "starting_structure": "a calculated one from the Open Quantum Materials Database"}, "ground_state": {"method": "r²SCAN", "program": "our DFT code", "energy_above_hull_meV_per_atom": 0, "magnetic_order": "none"}, "notes_on_the_results": {"notes": ["Part of Nb 4d lies far down, among the s bands, which pull its lower mark down to −7.8 eV, so that isn't given as a value.", "Part of Sn 5p lies far down, among the s bands, which pull its lower mark down to −8.4 eV, so that isn't given as a value.", "Within 1.5 eV of the Fermi level the density of states, per eV and atom and averaged over about 0.1 eV, is highest (0.96) at +0.95 eV. Within 1.5 eV of the Fermi level it is lowest (0.29) at −0.35 eV."]}, "run_times": {"this_property": ["Our DFT code, r²SCAN single point with density of states (8 atoms, 507 k-points, 2,880-point k-mesh for the density of states): 21 s on 16 vCPUs (AMD EPYC)."]}}